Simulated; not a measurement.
{"formula": "Mg2Rh3P", "space_group": "R-3m", "property": "orbital make-up of the electronic states", "method": {"name": "r²SCAN, with Löwdin's projections of the states", "program": "our DFT code", "known_error": "In our tests on 61 crystals, our DFT code and VASP agreed within 0.05 eV on a centre and 1 point on a share nine times in ten, but another choice of orbitals often changes a share by 10 to 60% of itself, and typically moves a centre by 0.1 eV, or by 0.3 for an early metal's d and 0.7 for a metal's p."}, "notes": ["Our DFT code projects the states on free atoms' orbitals, made orthogonal by Löwdin's method, and our own script averages over energy, so counts and shares are approximate.", "A shell's centre is the mean energy of the middle 80% of its filled states, over all its element's atoms, and its marks are the means around their 10% and 90% points. Its count includes its share of the bonds, so a formally empty shell has one too.", "Energies are from the Fermi level, and states are counted down to −12 eV, or −17 for P 3p. A shell may have gaps between its marks, so its centre is a mean and needn't be a level. Weight in a distant band can pull a mark far out, and the centre too.", "Densities of states are of both spins, and are converged to about 5%, except beside narrow peaks and in dips. Those at the Fermi level are averaged over about 0.1 eV, so beside a steep edge they take in its tail.", "The rest of the states lies in shells that aren't named, such as most elements' outer s, or in no orbital, as between the atoms. Most metals' empty p shells aren't projected on, so their neighbours' counts and shares take in part of that weight."], "values": {"filled_shells": {"Rh 4d": {"electrons_per_atom": 8.5, "centre_eV": -2.53, "lower_mark_eV": -5.0, "upper_mark_eV": -0.7}, "P 3p": {"electrons_per_atom": 3.6, "centre_eV": -5.13, "lower_mark_eV": -6.8, "upper_mark_eV": -1.8}}, "states_at_the_fermi_level_per_eV_per_atom": 0.52, "mean_states_per_eV_per_atom_in_ranges_from_the_fermi_level": {"−1.5 to 0 eV": 0.93, "−0.3 to 0 eV": 0.57, "0 to 0.3 eV": 0.48, "0 to 1.5 eV": 0.32}, "shares_at_the_fermi_level_percent": {"Rh 4d": 62, "P 3p": 9, "the rest": 29}, "states_at_the_fermi_level_per_eV_per_atom_of_its_element": {"Rh 4d": 0.64, "P 3p": 0.28}}, "structure": {"cell": {"a": 5.375, "c": 10.75}, "sites": [["Mg", "6c", 0, 0, 0.3736], ["Rh", "9d", 0.5, 0, 0.5], ["P", "3a", 0, 0, 0]], "relaxed_in": "r²SCAN", "starting_structure": "a calculated one from the Alexandria database"}, "ground_state": {"method": "r²SCAN", "program": "our DFT code", "energy_above_hull_meV_per_atom": 47, "magnetic_order": "none"}, "notes_on_the_results": {"notes": ["Within 1.5 eV of the Fermi level the density of states, per eV and atom and averaged over about 0.1 eV, is highest (1.28) at −1.05 eV. Within 1.5 eV of the Fermi level it is lowest (0.16) at +1.10 eV."]}, "run_times": {"this_property": ["Our DFT code, r²SCAN single point with density of states (6 atoms, 8×8×8 k-mesh, 15×15×15 k-mesh for the density of states): 28 s on 4 vCPUs (AMD EPYC)."]}}